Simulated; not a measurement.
{"formula": "LiAc2NbO6", "space_group": "P2_1/c", "property": "relaxed structure and formation energy", "method": {"name": "r²SCAN", "program": "dft", "known_error": "On oxides and halides in our tests, it missed measured formation enthalpies by 0.07 eV per atom and volumes by 1% on average."}, "notes": ["A learned potential took the relaxation's first steps, and DFT finished it. No distortion of lower symmetry was looked for, except any that an order of spins or orbitals brings, so the crystal may be unstable against one.", "The values with spin–orbit coupling rest on a further run, with no atom moved. All the others leave it out.", "The hull is built from a list of measured and predicted phases of these elements, in the same method. Most of those were relaxed by a learned potential and then loosely by DFT, which in a few left the potential's cell as it was.", "In our tests the cohesive energies of 22 transition metals missed by 0.4 eV per atom on average, and a compound carries its elements' errors in proportion.", "A label such as O1 counts that element's sites, in the structure's order.", "The formation energy is relative to bcc Li, fcc Ac, bcc Nb and O₂ molecules.", "Our list of phases has no other structure of this formula, so none was compared.", "Actinium has no stable isotope, so this crystal is radioactive.", "In a wide-gap oxide of Ti, V, Nb, Ta, Mo or W, the gap in r²SCAN is typically 0 to 15% below the measured edge of absorption, by our tests."], "values": {"formation_energy_eV_per_atom": -3.315, "energy_above_hull_meV_per_atom": 0, "cohesive_energy_eV_per_atom": 6.53, "band_gap_eV": 4.01, "gap_is_direct": false, "least_direct_gap_eV": 4.07, "density_g_per_cm3": 8.03, "volume_Å3_per_atom": 13.43, "magnetic_order": "none", "formation_energy_with_spin_orbit_eV_per_atom": -3.311, "band_gap_with_spin_orbit_eV": 3.98, "least_direct_gap_with_spin_orbit_eV": 4.03, "dimensions_of_bonding": 3, "is_polar": false, "nearest_neighbours_Å": {"Nb–O": 1.99, "Li–O": 2.15, "Ac–O": 2.51}, "neighbours": {"Li": "6 O (2 at 2.15 and 4 at 2.17 Å) [LiO₆ octahedron]", "Ac": "10 O at 2.51 to 3.28 Å [2 more O at 3.40 to 3.41 Å]", "Nb": "6 O at 1.99 Å [NbO₆ octahedron]", "O1": "1 Nb at 1.99 Å, 1 Li at 2.17 Å and 3 Ac (1 at 2.54, 1 at 2.77 and 1 at 2.85 Å)", "O2": "1 Nb at 1.99 Å, 1 Li at 2.17 Å and 3 Ac (1 at 2.54, 1 at 2.76 and 1 at 2.87 Å)", "O3": "1 Nb at 1.99 Å, 1 Li at 2.15 Å and 4 Ac (2 at 2.51 to 2.64 and 2 at 3.20 to 3.28 Å)"}, "shortest_distances_of_other_pairs_Å": {"Li–Ac": 3.37, "Ac–Nb": 3.38}, "lowest_mixture_of_other_formulas": [{"formula": "Ac3NbO7", "space_group": "Cmcm", "share_of_atoms": 0.733, "formation_energy_eV_per_atom": -3.528, "structure_is_by_analogy": true}, {"formula": "Li3NbO4", "space_group": "I-43m", "share_of_atoms": 0.267, "formation_energy_eV_per_atom": -2.628, "structure_is_from": "the Materials Project"}], "energy_above_that_mixture_meV_per_atom": -27}, "structure": {"cell": {"a": 5.753, "b": 5.764, "c": 9.936, "beta": 125.39}, "sites": [["Li", "2a", 0, 0, 0], ["Ac", "4e", 0.2436, 0.0321, 0.7488], ["Nb", "2d", 0.5, 0, 0.5], ["O", "4e", 0.1904, 0.2052, 0.463], ["O", "4e", 0.2568, 0.7256, 0.4601], ["O", "4e", 0.333, 0.0172, 0.2603]], "relaxed_in": "r²SCAN", "before_relaxation": {"source": "a calculated one from the Alexandria database", "space_group": "P2_1/c", "cell": {"a": 5.796, "b": 5.903, "c": 10.002, "beta": 125.31}, "sites": [["Li", "2a", 0, 0, 0], ["Ac", "4e", 0.2411, 0.0451, 0.7486], ["Nb", "2d", 0.5, 0, 0.5], ["O", "4e", 0.1782, 0.1948, 0.4589], ["O", "4e", 0.2608, 0.72, 0.4539], ["O", "4e", 0.3426, 0.026, 0.26]]}}, "notes_on_the_results": {"notes": ["Through its 6 O, Li shares faces with 4 Ac, edges with 4 Ac, and corners with 6 Nb. Through its 10 O, Ac shares faces with 2 Li, 2 Ac and 2 Nb, edges with 2 Li, 4 Ac and 2 Nb, and corners with 8 Ac. Through its 6 O, Nb shares faces with 4 Ac, edges with 4 Ac, and corners with 6 Li.", "The relaxed crystal is itself among the listed phases, one from Alexandria.", "No moments survive from a start with parallel spins.", "The band gap is indirect, from the zone-boundary point k = (0.5, 0, −1) to Γ. The least direct gap lies at Γ. Here k is in the reciprocal axes of the conventional cell."]}, "run_times": {"relaxation_and_ground_state": ["The learned potential PET-MAD, first guess at the structure, which DFT may not use (20 atoms): 8 s on 4 vCPUs (AMD EPYC).", "r²SCAN single point, 2 runs (20 atoms): 21 s (24 k-points) and 78 s (36 k-points, spin-polarised) on 4 vCPUs (Intel Xeon).", "r²SCAN single point (20 atoms, 150 k-points): 23 s on 16 vCPUs (Intel Xeon).", "r²SCAN relaxation (20 atoms, 36 k-points, 8 steps): 25 s on 16 vCPUs (AMD EPYC).", "r²SCAN single point with band energies, 2 runs (20 atoms, 36 k-points): 7 s (bands at 45 k-points) and 9 s (bands at 96 k-points) on 16 vCPUs (AMD EPYC).", "r²SCAN+SOC single point with band energies (20 atoms, 24 k-points, bands at 13 k-points): 1.9 min on 16 vCPUs (Intel Xeon).", "Together these used 54 vCPU-minutes."]}}